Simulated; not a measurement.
{"formula": "BaIn5", "space_group": "Cmmm", "property": "plasma frequency and Fermi velocity", "method": {"name": "r²SCAN", "program": "The DFT code and BoltzTraP2 26.3.1", "known_error": "In our tests on 28 metals, its plasma frequencies missed the measured ones by 13% in the median and were mostly too high, most of all in the magnets Fe and FeSn, at 1.7 and 2.6 times the measured."}, "notes": ["BoltzTraP2 interpolated the bands from 10146 irreducible k-points. The sums over the Fermi surface are at 300 K, without spin–orbit coupling. The plasma frequency is Drude's, unscreened. All electrons are taken to have one mean free path λ, which isn't calculated. Correlations that make electrons heavier are left out."], "caution": "The crystal's structure or ground state is in some doubt; see the notes after the results.", "values": {"plasma_frequency_eV": 5.07, "rms_fermi_velocity_1e5_m_per_s": 8.17, "resistivity_times_mean_free_path_1e-16_ohm_m2": 17.0, "lowest_plasma_frequency_eV": 3.99, "highest_plasma_frequency_eV": 5.55, "resistivity_times_mean_free_path_along_best_axis_1e-16_ohm_m2": 14.6, "resistivity_times_mean_free_path_along_worst_axis_1e-16_ohm_m2": 25.1}, "structure": {"cell": {"a": 4.91, "b": 13.974, "c": 5.148}, "sites": [["Ba", "2a", 0, 0, 0], ["In", "2c", 0.5, 0, 0.5], ["In", "4i", 0, 0.3154, 0], ["In", "4j", 0, 0.1755, 0.5]], "relaxed_in": "r²SCAN", "starting_structure": "a guess, made by putting other elements into a known structure and scaling its cell"}, "ground_state": {"method": "r²SCAN", "program": "dft", "energy_above_hull_meV_per_atom": 149, "magnetic_order": "none"}, "notes_on_the_results": {"notes": ["The plasma frequency is 5.55 eV along c, 5.52 along a and 3.99 along b, with a root mean square of 5.07. On their own k-mesh, these sums have 0.43 states per eV and atom at the Fermi level.", "The resistivity times λ is 14.6 × 10⁻¹⁶ Ω m² along c, 14.6 along a and 25.1 along b, with a harmonic mean of 17.0.", "The remaining notes are on the crystal's structure and ground state.", "Another structure of this formula, one from Alexandria in space group P6/mmm, lies 69 meV per atom below the crystal."]}, "run_times": {"this_property": ["r²SCAN single point with band energies (6 atoms, 270 k-points, bands at 84 k-points): 29 s on 4 vCPUs (Intel Xeon).", "r²SCAN single point with band energies, 13 runs (6 atoms, 270 k-points): from 6 s (bands at 320 k-points) to 27 s (bands at 1,428 k-points) on 16 vCPUs, summing to 3.5 min.", "BoltzTraP2, band interpolation and Boltzmann transport, 4 runs (6 atoms, 4 bands): from 5 s (84 irreducible k-points) to 18 s (1,428 irreducible k-points) on 4 vCPUs (AMD EPYC), summing to 39 s.", "BoltzTraP2, band interpolation and Boltzmann transport, 2 runs (6 atoms, 4 bands): 71 s (3,752 irreducible k-points) and 8.5 min (10,146 irreducible k-points) on 32 vCPUs (AMD EPYC).", "Together these used 6.2 vCPU-hours."]}}